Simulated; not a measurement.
{"material": "amorphous Ga₀.₆Nb₀.₄O₁.₉ on GaN", "family": "amorphous insulators on GaN and silicon carbide", "design": {"channel": "GaN", "host": "Ga", "guest": "Nb", "share": 0.4, "nitrogen": 0}, "what": "one periodic stack of amorphous Ga₀.₆Nb₀.₄O₁.₉ and GaN(0001), with two interfaces", "formula": "Ga144Nb16H18N120O85", "method": "Quenched from the melt with the learned potential PET-MAD, and partly relaxed in r²SCAN with the channel's inner planes held. The barriers use this stack's line-up, HSE06 edges for the channel, and dielectric-dependent PBE0 edges for the vibrating glass. The channel is two mirrored halves, whose backs are capped with hydrogen and face each other across a gap.", "check_against_measurements": {"summary": "Barriers for holes were compared with 18 photoemission values from three groups, mostly of simple oxides on GaN. A change of insulator within one group's values was 0.63 eV off, against 1.03 eV for predicting no change, but among the metal oxides alone it was hardly better than predicting no change. Barriers for electrons failed the same check (1.6 eV off, no better than no change), and oxynitrides, the interface's own dipole and the other properties are unchecked.", "properties": {"barrier for holes": {"bar": "missed, with an error in a change of 0.63 eV, where 0.5 was allowed and predicting no change gives 1.03", "least_change_taken_as_resolved": "0.65 eV"}}, "failed": {"barrier for electrons": "an error in a change of 1.63 eV, against a bar of 0.50 and 1.60 for predicting no change"}}, "known_limit": "Against 12 measured cases on GaN and SiC, ten of this method's conduction edges were within about 0.8 eV, as often high as low. MgO's was about 3 eV too low, and that of an oxide of Al and Ti 1.5 eV too high. So a change in the barrier for electrons between insulators was no better than predicting none.", "caveats": ["By our own rule, a cell is partly crystallised if its cations' strongest Bragg peak is over half a perfect crystal's. Glassy ones have 0.15 to 0.4 of it, and some lie between.", "The hybrid's gaps of these glasses can miss those of real films by about 2 eV either way. Silica's is 9.9 eV against a measured 8.9 (Afanas'ev and Stesmans, 2000), and MgO's barriers on GaN are 2.3 eV for holes and 0.1 for electrons, against a measured 1.2 and 2.8 (Supardan and colleagues, 2019)."], "against_photoemission": "This very pair wasn't compared. In the check's Ga₂O₃ on GaN, the insulator's conduction edge over the channel's valence edge is 0.38 eV below one group's measured value, and the barrier for holes is within 0.1 eV of one group's measured value. This design may miss by another amount.", "quench_ps": 13.8, "partly_crystallised": false, "strongest_bragg_peak_of_the_cations": 0.241, "barriers_ev": {"electrons": 1.194, "holes": 1.326}, "r2scan_gap_at_one_k_point_ev": 2.419, "largest_force_left_ev_angstrom": 0.097, "structure_from_learned_potential": {"lattice_angstrom": [[9.567, 5.524, 0.0], [-9.567, 5.524, 0.0], [0.0, 0.0, 48.739]], "sites_fractional": [["Ga", 0.9986, 0.4985, 0.5741], ["Ga", 0.1701, 0.8341, 0.5752], ["Ga", 0.0051, 0.999, 0.575], ["Ga", 0.1679, 0.3353, 0.577], ["Ga", 0.3312, 0.6663, 0.5738], ["Ga", 0.3375, 0.172, 0.5771], ["Ga", 0.5005, 0.5015, 0.5735], ["Ga", 0.6659, 0.8328, 0.5756], ["Ga", 0.4995, 0.9989, 0.5783], ["Ga", 0.6649, 0.3348, 0.5753], ["Ga", 0.8381, 0.6688, 0.5739], ["Ga", 0.8342, 0.1622, 0.577], ["N", 0.1657, 0.6664, 0.5616], ["N", 0.337, 0.0038, 0.5638], ["N", 0.1699, 0.1691, 0.5631], ["N", 0.3309, 0.4993, 0.5618], ["N", 0.4993, 0.8346, 0.5624], ["N", 0.5002, 0.3348, 0.5614], ["N", 0.6699, 0.6688, 0.5623], ["N", 0.8354, 0.9971, 0.5627], ["N", 0.6678, 0.1657, 0.5643], ["N", 0.8328, 0.499, 0.5615], ["N", 0.0052, 0.8353, 0.5615], ["N", 0.9981, 0.3299, 0.563], ["Ga", 0.1664, 0.6667, 0.5219], ["Ga", 0.3346, 0.0012, 0.5232], ["Ga", 0.1677, 0.1674, 0.523], ["Ga", 0.3323, 0.4992, 0.5221], ["Ga", 0.5, 0.8342, 0.5225], ["Ga", 0.4998, 0.333, 0.5221], ["Ga", 0.6673, 0.6673, 0.5222], ["Ga", 0.8336, 0.9995, 0.5226], ["Ga", 0.6669, 0.1661, 0.5234], ["Ga", 0.8329, 0.4995, 0.522], ["Ga", 0.001, 0.8339, 0.522], ["Ga", 0.9997, 0.3322, 0.5228], ["N", 0.0, 0.5, 0.5092], ["N", 0.1667, 0.8333, 0.5092], ["N", 0.0, 0.0, 0.5092], ["N", 0.1667, 0.3333, 0.5092], ["N", 0.3333, 0.6667, 0.5092], ["N", 0.3333, 0.1667, 0.5092], ["N", 0.5, 0.5, 0.5092], ["N", 0.6667, 0.8333, 0.5092], ["N", 0.5, 0.0, 0.5092], ["N", 0.6667, 0.3333, 0.5092], ["N", 0.8333, 0.6667, 0.5092], ["N", 0.8333, 0.1667, 0.5092], ["Ga", 0.0, 0.5, 0.4691], ["Ga", 0.1667, 0.8333, 0.4691], ["Ga", 0.0, 0.0, 0.4691], ["Ga", 0.1667, 0.3333, 0.4691], ["Ga", 0.3333, 0.6667, 0.4691], ["Ga", 0.3333, 0.1667, 0.4691], ["Ga", 0.5, 0.5, 0.4691], ["Ga", 0.6667, 0.8333, 0.4691], ["Ga", 0.5, 0.0, 0.4691], ["Ga", 0.6667, 0.3333, 0.4691], ["Ga", 0.8333, 0.6667, 0.4691], ["Ga", 0.8333, 0.1667, 0.4691], ["N", 0.1667, 0.6667, 0.456], ["N", 0.3333, 1.0, 0.456], ["N", 0.1667, 0.1667, 0.456], ["N", 0.3333, 0.5, 0.456], ["N", 0.5, 0.8333, 0.456], ["N", 0.5, 0.3333, 0.456], ["N", 0.6667, 0.6667, 0.456], ["N", 0.8333, 1.0, 0.456], ["N", 0.6667, 0.1667, 0.456], ["N", 0.8333, 0.5, 0.456], ["N", 0.0, 0.8333, 0.456], ["N", 1.0, 0.3333, 0.456], ["Ga", 0.1667, 0.6667, 0.4158], ["Ga", 0.3333, 1.0, 0.4158], ["Ga", 0.1667, 0.1667, 0.4158], ["Ga", 0.3333, 0.5, 0.4158], ["Ga", 0.5, 0.8333, 0.4158], ["Ga", 0.5, 0.3333, 0.4158], ["Ga", 0.6667, 0.6667, 0.4158], ["Ga", 0.8333, 1.0, 0.4158], ["Ga", 0.6667, 0.1667, 0.4158], ["Ga", 0.8333, 0.5, 0.4158], ["Ga", 0.0, 0.8333, 0.4158], ["Ga", 1.0, 0.3333, 0.4158], ["N", 0.0, 0.5, 0.4027], ["N", 0.1667, 0.8333, 0.4027], ["N", 0.0, 0.0, 0.4027], ["N", 0.1667, 0.3333, 0.4027], ["N", 0.3333, 0.6667, 0.4027], ["N", 0.3333, 0.1667, 0.4027], ["N", 0.5, 0.5, 0.4027], ["N", 0.6667, 0.8333, 0.4027], ["N", 0.5, 0.0, 0.4027], ["N", 0.6667, 0.3333, 0.4027], ["N", 0.8333, 0.6667, 0.4027], ["N", 0.8333, 0.1667, 0.4027], ["Ga", 0.0, 0.5, 0.3625], ["Ga", 0.1667, 0.8333, 0.3625], ["Ga", 0.0, 0.0, 0.3625], ["Ga", 0.1667, 0.3333, 0.3625], ["Ga", 0.3333, 0.6667, 0.3625], ["Ga", 0.3333, 0.1667, 0.3625], ["Ga", 0.5, 0.5, 0.3625], ["Ga", 0.6667, 0.8333, 0.3625], ["Ga", 0.5, 0.0, 0.3625], ["Ga", 0.6667, 0.3333, 0.3625], ["Ga", 0.8333, 0.6667, 0.3625], ["Ga", 0.8333, 0.1667, 0.3625], ["N", 0.1667, 0.6667, 0.3494], ["N", 0.3333, 1.0, 0.3494], ["N", 0.1667, 0.1667, 0.3494], ["N", 0.3333, 0.5, 0.3494], ["N", 0.5, 0.8333, 0.3494], ["N", 0.5, 0.3333, 0.3494], ["N", 0.6667, 0.6667, 0.3494], ["N", 0.8333, 1.0, 0.3494], ["N", 0.6667, 0.1667, 0.3494], ["N", 0.8333, 0.5, 0.3494], ["N", 0.0, 0.8333, 0.3494], ["N", 1.0, 0.3333, 0.3494], ["H", 0.3333, 1.0, 0.3285], ["H", 0.1667, 0.1667, 0.3285], ["H", 0.3333, 0.5, 0.3285], ["H", 0.5, 0.8333, 0.3285], ["H", 0.6667, 0.6667, 0.3285], ["H", 0.6667, 0.1667, 0.3285], ["H", 0.8333, 0.5, 0.3285], ["H", 0.0, 0.8333, 0.3285], ["H", 1.0, 0.3333, 0.3285], ["Ga", 0.0022, 0.4992, 0.9994], ["Ga", 0.1672, 0.8345, 0.0001], ["Ga", 0.0027, 0.0007, 0.0016], ["Ga", 0.168, 0.3339, 0.0019], ["Ga", 0.3351, 0.6721, 0.9986], ["Ga", 0.3333, 0.1679, 0.0004], ["Ga", 0.4974, 0.4986, 0.0011], ["Ga", 0.67, 0.833, 0.9997], ["Ga", 0.5002, 0.0003, 0.9986], ["Ga", 0.6708, 0.3393, 0.9997], ["Ga", 0.8372, 0.6673, 0.0024], ["Ga", 0.8328, 0.1692, 1.0], ["N", 0.167, 0.6673, 0.0125], ["N", 0.3356, 0.0017, 0.013], ["N", 0.1678, 0.1679, 0.0143], ["N", 0.3331, 0.505, 0.0133], ["N", 0.5041, 0.8358, 0.0124], ["N", 0.5015, 0.3336, 0.0128], ["N", 0.6668, 0.6645, 0.0135], ["N", 0.8341, 0.0023, 0.0126], ["N", 0.6654, 0.1687, 0.0126], ["N", 0.8366, 0.5, 0.0137], ["N", 0.0025, 0.8339, 0.0146], ["N", 0.0002, 0.3332, 0.0135], ["Ga", 0.1668, 0.6666, 0.0528], ["Ga", 0.3339, 0.0003, 0.053], ["Ga", 0.167, 0.1667, 0.0538], ["Ga", 0.3335, 0.5014, 0.0533], ["Ga", 0.5004, 0.8337, 0.0527], ["Ga", 0.5007, 0.3332, 0.0531], ["Ga", 0.6666, 0.6665, 0.0534], ["Ga", 0.8331, 0.0003, 0.053], ["Ga", 0.666, 0.1665, 0.0528], ["Ga", 0.8341, 0.4996, 0.0535], ["Ga", 0.0009, 0.8335, 0.054], ["Ga", 0.9997, 0.3333, 0.0533], ["N", 0.0, 0.5, 0.0664], ["N", 0.1667, 0.8333, 0.0664], ["N", 0.0, 0.0, 0.0664], ["N", 0.1667, 0.3333, 0.0664], ["N", 0.3333, 0.6667, 0.0664], ["N", 0.3333, 0.1667, 0.0664], ["N", 0.5, 0.5, 0.0664], ["N", 0.6667, 0.8333, 0.0664], ["N", 0.5, 0.0, 0.0664], ["N", 0.6667, 0.3333, 0.0664], ["N", 0.8333, 0.6667, 0.0664], ["N", 0.8333, 0.1667, 0.0664], ["Ga", 0.0, 0.5, 0.1066], ["Ga", 0.1667, 0.8333, 0.1066], ["Ga", 0.0, 0.0, 0.1066], ["Ga", 0.1667, 0.3333, 0.1066], ["Ga", 0.3333, 0.6667, 0.1066], ["Ga", 0.3333, 0.1667, 0.1066], ["Ga", 0.5, 0.5, 0.1066], ["Ga", 0.6667, 0.8333, 0.1066], ["Ga", 0.5, 0.0, 0.1066], ["Ga", 0.6667, 0.3333, 0.1066], ["Ga", 0.8333, 0.6667, 0.1066], ["Ga", 0.8333, 0.1667, 0.1066], ["N", 0.1667, 0.6667, 0.1197], ["N", 0.3333, 1.0, 0.1197], ["N", 0.1667, 0.1667, 0.1197], ["N", 0.3333, 0.5, 0.1197], ["N", 0.5, 0.8333, 0.1197], ["N", 0.5, 0.3333, 0.1197], ["N", 0.6667, 0.6667, 0.1197], ["N", 0.8333, 1.0, 0.1197], ["N", 0.6667, 0.1667, 0.1197], ["N", 0.8333, 0.5, 0.1197], ["N", 0.0, 0.8333, 0.1197], ["N", 1.0, 0.3333, 0.1197], ["Ga", 0.1667, 0.6667, 0.1599], ["Ga", 0.3333, 1.0, 0.1599], ["Ga", 0.1667, 0.1667, 0.1599], ["Ga", 0.3333, 0.5, 0.1599], ["Ga", 0.5, 0.8333, 0.1599], ["Ga", 0.5, 0.3333, 0.1599], ["Ga", 0.6667, 0.6667, 0.1599], ["Ga", 0.8333, 1.0, 0.1599], ["Ga", 0.6667, 0.1667, 0.1599], ["Ga", 0.8333, 0.5, 0.1599], ["Ga", 0.0, 0.8333, 0.1599], ["Ga", 1.0, 0.3333, 0.1599], ["N", 0.0, 0.5, 0.173], ["N", 0.1667, 0.8333, 0.173], ["N", 0.0, 0.0, 0.173], ["N", 0.1667, 0.3333, 0.173], ["N", 0.3333, 0.6667, 0.173], ["N", 0.3333, 0.1667, 0.173], ["N", 0.5, 0.5, 0.173], ["N", 0.6667, 0.8333, 0.173], ["N", 0.5, 0.0, 0.173], ["N", 0.6667, 0.3333, 0.173], ["N", 0.8333, 0.6667, 0.173], ["N", 0.8333, 0.1667, 0.173], ["Ga", 0.0, 0.5, 0.2131], ["Ga", 0.1667, 0.8333, 0.2131], ["Ga", 0.0, 0.0, 0.2131], ["Ga", 0.1667, 0.3333, 0.2131], ["Ga", 0.3333, 0.6667, 0.2131], ["Ga", 0.3333, 0.1667, 0.2131], ["Ga", 0.5, 0.5, 0.2131], ["Ga", 0.6667, 0.8333, 0.2131], ["Ga", 0.5, 0.0, 0.2131], ["Ga", 0.6667, 0.3333, 0.2131], ["Ga", 0.8333, 0.6667, 0.2131], ["Ga", 0.8333, 0.1667, 0.2131], ["N", 0.1667, 0.6667, 0.2263], ["N", 0.3333, 1.0, 0.2263], ["N", 0.1667, 0.1667, 0.2263], ["N", 0.3333, 0.5, 0.2263], ["N", 0.5, 0.8333, 0.2263], ["N", 0.5, 0.3333, 0.2263], ["N", 0.6667, 0.6667, 0.2263], ["N", 0.8333, 1.0, 0.2263], ["N", 0.6667, 0.1667, 0.2263], ["N", 0.8333, 0.5, 0.2263], ["N", 0.0, 0.8333, 0.2263], ["N", 1.0, 0.3333, 0.2263], ["H", 0.3333, 1.0, 0.2472], ["H", 0.1667, 0.1667, 0.2472], ["H", 0.3333, 0.5, 0.2472], ["H", 0.5, 0.8333, 0.2472], ["H", 0.6667, 0.6667, 0.2472], ["H", 0.6667, 0.1667, 0.2472], ["H", 0.8333, 0.5, 0.2472], ["H", 0.0, 0.8333, 0.2472], ["H", 1.0, 0.3333, 0.2472], ["O", 0.9767, 0.5685, 0.7193], ["Nb", 0.4795, 0.3635, 0.6379], ["O", 0.1767, 0.6517, 0.8115], ["O", 0.2436, 0.1561, 0.8168], ["O", 0.8268, 0.1947, 0.962], ["O", 0.8455, 0.9846, 0.8772], ["Ga", 0.1787, 0.3801, 0.6527], ["O", 0.9428, 0.1398, 0.922], ["O", 0.3677, 0.5822, 0.8154], ["O", 0.0107, 0.9745, 0.9648], ["Ga", 0.4671, 0.67, 0.8867], ["Ga", 0.754, 0.6347, 0.8871], ["O", 0.7281, 0.7002, 0.9208], ["O", 0.3078, 0.5773, 0.8668], ["O", 0.7177, 0.7843, 0.7681], ["Ga", 0.8286, 0.5061, 0.6265], ["Ga", 0.6782, 0.9932, 0.6351], ["O", 0.332, 0.0412, 0.6725], ["Ga", 0.0212, 0.5624, 0.8939], ["O", 0.6769, 0.5629, 0.6482], ["Nb", 0.7682, 0.7381, 0.7374], ["O", 0.8477, 0.4398, 0.6607], ["O", 0.1938, 0.1705, 0.9192], ["O", 0.5139, 0.6545, 0.6632], ["O", 0.7, 0.9046, 0.6661], ["O", 0.9943, 0.5088, 0.612], ["O", 0.4832, 0.5135, 0.6108], ["O", 0.1039, 0.3321, 0.8255], ["O", 0.9029, 0.8353, 0.658], ["O", 0.3743, 0.6924, 0.7111], ["Ga", 0.0078, 0.0544, 0.8987], ["O", 0.884, 0.5898, 0.9098], ["O", 0.0254, 0.9944, 0.6134], ["O", 0.665, 0.7624, 0.7086], ["O", 0.3483, 0.0061, 0.793], ["O", 0.6456, 0.824, 0.8233], ["O", 0.4712, 0.4893, 0.9635], ["Nb", 0.8037, 0.8665, 0.8483], ["O", 0.4093, 0.2656, 0.7664], ["Ga", 0.3922, 0.8016, 0.7423], ["Ga", 0.8578, 0.5185, 0.9456], ["O", 0.546, 0.3, 0.6653], ["O", 0.5787, 0.5415, 0.7972], ["O", 0.0812, 0.8659, 0.7801], ["Ga", 0.5736, 0.6522, 0.9427], ["O", 0.1943, 0.8651, 0.9626], ["Nb", 0.1878, 0.5208, 0.8372], ["O", 0.797, 0.6269, 0.698], ["O", 0.0607, 0.7082, 0.6563], ["O", 0.219, 0.7643, 0.7591], ["Ga", 0.5755, 0.42, 0.7733], ["Ga", 0.4418, 0.0073, 0.6503], ["O", 0.1314, 0.0786, 0.8697], ["Ga", 0.0034, 0.1362, 0.6299], ["Nb", 0.3363, 0.8179, 0.9315], ["Nb", 0.5349, 0.6877, 0.7978], ["O", 0.9381, 0.386, 0.911], ["O", 0.6274, 0.6976, 0.8709], ["Ga", 0.8682, 0.8212, 0.9452], ["O", 0.431, 0.1525, 0.863], ["Ga", 0.4766, 0.6634, 0.6271], ["O", 0.6628, 0.4453, 0.8764], ["O", 0.3146, 0.984, 0.918], ["Ga", 0.0734, 0.1678, 0.8108], ["Nb", 0.2512, 0.0993, 0.7716], ["O", 0.4549, 0.326, 0.916], ["Ga", 0.2488, 0.6954, 0.6858], ["Nb", 0.0019, 0.3121, 0.9364], ["Nb", 0.2029, 0.8241, 0.799], ["Nb", 0.1908, 0.011, 0.9401], ["Ga", 0.1546, 0.6493, 0.6296], ["O", 0.693, 0.8113, 0.9626], ["O", 0.2332, 0.0079, 0.7371], ["O", 0.3152, 0.6545, 0.6123], ["O", 0.1803, 0.3912, 0.9157], ["O", 0.9376, 0.0005, 0.8237], ["O", 0.1645, 0.3346, 0.9639], ["O", 0.1404, 0.3133, 0.6142], ["O", 0.8773, 0.6795, 0.6109], ["O", 0.5109, 0.0152, 0.9604], ["O", 0.4346, 0.5556, 0.9175], ["Ga", 0.3366, 0.9897, 0.707], ["O", 0.8853, 0.651, 0.7551], ["O", 0.9623, 0.868, 0.7285], ["O", 0.5137, 0.9923, 0.6162], ["O", 0.4655, 0.8142, 0.9078], ["O", 0.3762, 0.2102, 0.6141], ["O", 0.7144, 0.3719, 0.7673], ["O", 0.3432, 0.3779, 0.6567], ["O", 0.6338, 0.5211, 0.7391], ["O", 0.8358, 0.118, 0.6147], ["O", 0.8723, 0.7505, 0.859], ["O", 0.4702, 0.9669, 0.7238], ["Nb", 0.0665, 0.7784, 0.7392], ["O", 0.7228, 0.3151, 0.7103], ["Ga", 0.5318, 0.8033, 0.6866], ["O", 0.6345, 0.1041, 0.6605], ["Nb", 0.7245, 0.717, 0.67], ["O", 0.1124, 0.1463, 0.7745], ["O", 0.3491, 0.7136, 0.9615], ["O", 0.8593, 0.6665, 0.9647], ["O", 0.9928, 0.4837, 0.9614], ["O", 0.6402, 0.2049, 0.9113], ["Ga", 0.0209, 0.831, 0.6309], ["Ga", 0.6593, 0.1769, 0.9477], ["Ga", 0.6947, 0.2772, 0.6735], ["O", 0.6348, 0.8223, 0.6133], ["O", 0.1793, 0.7953, 0.706], ["O", 0.1748, 0.8255, 0.6134], ["O", 0.4648, 0.7571, 0.7708], ["O", 0.0499, 0.5295, 0.8591], ["O", 0.3084, 0.1761, 0.9628], ["O", 0.0135, 0.9072, 0.9174], ["Ga", 0.937, 0.598, 0.6828], ["O", 0.3983, 0.8284, 0.6644], ["O", 0.1831, 0.8757, 0.8373], ["Nb", 0.7748, 0.461, 0.734], ["O", 0.1794, 0.6879, 0.9137], ["Nb", 0.2503, 0.0609, 0.8476], ["Nb", 0.3078, 0.3594, 0.9345], ["Nb", 0.5467, 0.2767, 0.8919], ["O", 0.177, 0.547, 0.6608], ["O", 0.6935, 0.3551, 0.9609], ["O", 0.033, 0.2145, 0.6631], ["O", 0.664, 0.3709, 0.6121]]}, "structure_after_r2scan": {"lattice_angstrom": [[9.567, 5.524, 0.0], [-9.567, 5.524, 0.0], [0.0, 0.0, 48.739]], "sites_fractional": [["Ga", 0.9969, 0.4982, 0.5741], ["Ga", 0.1681, 0.8342, 0.5754], ["Ga", 0.0028, 0.9989, 0.575], ["Ga", 0.1654, 0.3344, 0.577], ["Ga", 0.329, 0.666, 0.5741], ["Ga", 0.3358, 0.1724, 0.577], ["Ga", 0.4985, 0.5014, 0.5736], ["Ga", 0.6638, 0.8326, 0.5757], ["Ga", 0.4972, 0.9984, 0.5778], ["Ga", 0.6627, 0.335, 0.5754], ["Ga", 0.8358, 0.6683, 0.5739], ["Ga", 0.8318, 0.1622, 0.5769], ["N", 0.1641, 0.6666, 0.5618], ["N", 0.3348, 0.0038, 0.5637], ["N", 0.1679, 0.1688, 0.5631], ["N", 0.3287, 0.4992, 0.5619], ["N", 0.4972, 0.8339, 0.5623], ["N", 0.4987, 0.3353, 0.5615], ["N", 0.6681, 0.6689, 0.5623], ["N", 0.8334, 0.9972, 0.5628], ["N", 0.6658, 0.166, 0.5643], ["N", 0.8312, 0.4989, 0.5615], ["N", 0.0033, 0.8351, 0.5617], ["N", 0.9963, 0.3298, 0.563], ["Ga", 0.1664, 0.6669, 0.522], ["Ga", 0.3342, 0.0011, 0.5232], ["Ga", 0.1676, 0.1675, 0.5229], ["Ga", 0.3319, 0.4993, 0.5222], ["Ga", 0.4997, 0.834, 0.5225], ["Ga", 0.4997, 0.3332, 0.5221], ["Ga", 0.6671, 0.6674, 0.5222], ["Ga", 0.8334, 0.9996, 0.5227], ["Ga", 0.6666, 0.1664, 0.5234], ["Ga", 0.8328, 0.4995, 0.522], ["Ga", 0.0009, 0.834, 0.522], ["Ga", 0.9995, 0.3323, 0.5228], ["N", 0.0, 0.5, 0.5092], ["N", 0.1667, 0.8333, 0.5092], ["N", 0.0, 0.0, 0.5092], ["N", 0.1667, 0.3333, 0.5092], ["N", 0.3333, 0.6667, 0.5092], ["N", 0.3333, 0.1667, 0.5092], ["N", 0.5, 0.5, 0.5092], ["N", 0.6667, 0.8333, 0.5092], ["N", 0.5, 0.0, 0.5092], ["N", 0.6667, 0.3333, 0.5092], ["N", 0.8333, 0.6667, 0.5092], ["N", 0.8333, 0.1667, 0.5092], ["Ga", 0.0, 0.5, 0.4691], ["Ga", 0.1667, 0.8333, 0.4691], ["Ga", 0.0, 0.0, 0.4691], ["Ga", 0.1667, 0.3333, 0.4691], ["Ga", 0.3333, 0.6667, 0.4691], ["Ga", 0.3333, 0.1667, 0.4691], ["Ga", 0.5, 0.5, 0.4691], ["Ga", 0.6667, 0.8333, 0.4691], ["Ga", 0.5, 0.0, 0.4691], ["Ga", 0.6667, 0.3333, 0.4691], ["Ga", 0.8333, 0.6667, 0.4691], ["Ga", 0.8333, 0.1667, 0.4691], ["N", 0.1667, 0.6667, 0.456], ["N", 0.3333, 1.0, 0.456], ["N", 0.1667, 0.1667, 0.456], ["N", 0.3333, 0.5, 0.456], ["N", 0.5, 0.8333, 0.456], ["N", 0.5, 0.3333, 0.456], ["N", 0.6667, 0.6667, 0.456], ["N", 0.8333, 1.0, 0.456], ["N", 0.6667, 0.1667, 0.456], ["N", 0.8333, 0.5, 0.456], ["N", 0.0, 0.8333, 0.456], ["N", 1.0, 0.3333, 0.456], ["Ga", 0.1667, 0.6667, 0.4158], ["Ga", 0.3333, 1.0, 0.4158], ["Ga", 0.1667, 0.1667, 0.4158], ["Ga", 0.3333, 0.5, 0.4158], ["Ga", 0.5, 0.8333, 0.4158], ["Ga", 0.5, 0.3333, 0.4158], ["Ga", 0.6667, 0.6667, 0.4158], ["Ga", 0.8333, 1.0, 0.4158], ["Ga", 0.6667, 0.1667, 0.4158], ["Ga", 0.8333, 0.5, 0.4158], ["Ga", 0.0, 0.8333, 0.4158], ["Ga", 1.0, 0.3333, 0.4158], ["N", 0.0, 0.5, 0.4027], ["N", 0.1667, 0.8333, 0.4027], ["N", 0.0, 0.0, 0.4027], ["N", 0.1667, 0.3333, 0.4027], ["N", 0.3333, 0.6667, 0.4027], ["N", 0.3333, 0.1667, 0.4027], ["N", 0.5, 0.5, 0.4027], ["N", 0.6667, 0.8333, 0.4027], ["N", 0.5, 0.0, 0.4027], ["N", 0.6667, 0.3333, 0.4027], ["N", 0.8333, 0.6667, 0.4027], ["N", 0.8333, 0.1667, 0.4027], ["Ga", 0.0, 0.5, 0.3625], ["Ga", 0.1667, 0.8333, 0.3625], ["Ga", 0.0, 0.0, 0.3625], ["Ga", 0.1667, 0.3333, 0.3625], ["Ga", 0.3333, 0.6667, 0.3625], ["Ga", 0.3333, 0.1667, 0.3625], ["Ga", 0.5, 0.5, 0.3625], ["Ga", 0.6667, 0.8333, 0.3625], ["Ga", 0.5, 0.0, 0.3625], ["Ga", 0.6667, 0.3333, 0.3625], ["Ga", 0.8333, 0.6667, 0.3625], ["Ga", 0.8333, 0.1667, 0.3625], ["N", 0.1667, 0.6667, 0.3494], ["N", 0.3333, 1.0, 0.3494], ["N", 0.1667, 0.1667, 0.3494], ["N", 0.3333, 0.5, 0.3494], ["N", 0.5, 0.8333, 0.3494], ["N", 0.5, 0.3333, 0.3494], ["N", 0.6667, 0.6667, 0.3494], ["N", 0.8333, 1.0, 0.3494], ["N", 0.6667, 0.1667, 0.3494], ["N", 0.8333, 0.5, 0.3494], ["N", 0.0, 0.8333, 0.3494], ["N", 1.0, 0.3333, 0.3494], ["H", 0.3333, 1.0, 0.3285], ["H", 0.1667, 0.1667, 0.3285], ["H", 0.3333, 0.5, 0.3285], ["H", 0.5, 0.8333, 0.3285], ["H", 0.6667, 0.6667, 0.3285], ["H", 0.6667, 0.1667, 0.3285], ["H", 0.8333, 0.5, 0.3285], ["H", 0.0, 0.8333, 0.3285], ["H", 1.0, 0.3333, 0.3285], ["Ga", 0.0019, 0.4979, 0.9993], ["Ga", 0.1669, 0.8333, 0.0002], ["Ga", 0.0027, 0.9994, 0.0015], ["Ga", 0.168, 0.3329, 0.0018], ["Ga", 0.3351, 0.6711, 0.9985], ["Ga", 0.3331, 0.1663, 0.0005], ["Ga", 0.497, 0.4974, 0.001], ["Ga", 0.6698, 0.8313, 0.9994], ["Ga", 0.5002, 0.999, 0.9985], ["Ga", 0.6704, 0.3378, 0.9996], ["Ga", 0.8371, 0.6658, 0.0023], ["Ga", 0.8324, 0.1679, 0.0], ["N", 0.1671, 0.6662, 0.0125], ["N", 0.3355, 0.0003, 0.013], ["N", 0.1679, 0.167, 0.0142], ["N", 0.333, 0.5038, 0.0132], ["N", 0.5043, 0.8347, 0.0123], ["N", 0.5014, 0.3326, 0.0128], ["N", 0.6667, 0.6632, 0.0135], ["N", 0.834, 0.0009, 0.0124], ["N", 0.6654, 0.1677, 0.0126], ["N", 0.8365, 0.4986, 0.0137], ["N", 0.0023, 0.8325, 0.0146], ["N", 0.0003, 0.332, 0.0134], ["Ga", 0.1667, 0.6665, 0.0527], ["Ga", 0.334, 0.0001, 0.053], ["Ga", 0.1669, 0.1667, 0.0538], ["Ga", 0.3333, 0.5013, 0.0532], ["Ga", 0.5006, 0.8337, 0.0526], ["Ga", 0.5005, 0.3331, 0.0531], ["Ga", 0.6666, 0.6664, 0.0534], ["Ga", 0.8331, 0.0002, 0.0529], ["Ga", 0.666, 0.1666, 0.0528], ["Ga", 0.8339, 0.4994, 0.0534], ["Ga", 0.0008, 0.8333, 0.0539], ["Ga", 0.9998, 0.3333, 0.0533], ["N", 0.0, 0.5, 0.0664], ["N", 0.1667, 0.8333, 0.0664], ["N", 0.0, 0.0, 0.0664], ["N", 0.1667, 0.3333, 0.0664], ["N", 0.3333, 0.6667, 0.0664], ["N", 0.3333, 0.1667, 0.0664], ["N", 0.5, 0.5, 0.0664], ["N", 0.6667, 0.8333, 0.0664], ["N", 0.5, 0.0, 0.0664], ["N", 0.6667, 0.3333, 0.0664], ["N", 0.8333, 0.6667, 0.0664], ["N", 0.8333, 0.1667, 0.0664], ["Ga", 0.0, 0.5, 0.1066], ["Ga", 0.1667, 0.8333, 0.1066], ["Ga", 0.0, 0.0, 0.1066], ["Ga", 0.1667, 0.3333, 0.1066], ["Ga", 0.3333, 0.6667, 0.1066], ["Ga", 0.3333, 0.1667, 0.1066], ["Ga", 0.5, 0.5, 0.1066], ["Ga", 0.6667, 0.8333, 0.1066], ["Ga", 0.5, 0.0, 0.1066], ["Ga", 0.6667, 0.3333, 0.1066], ["Ga", 0.8333, 0.6667, 0.1066], ["Ga", 0.8333, 0.1667, 0.1066], ["N", 0.1667, 0.6667, 0.1197], ["N", 0.3333, 1.0, 0.1197], ["N", 0.1667, 0.1667, 0.1197], ["N", 0.3333, 0.5, 0.1197], ["N", 0.5, 0.8333, 0.1197], ["N", 0.5, 0.3333, 0.1197], ["N", 0.6667, 0.6667, 0.1197], ["N", 0.8333, 1.0, 0.1197], ["N", 0.6667, 0.1667, 0.1197], ["N", 0.8333, 0.5, 0.1197], ["N", 0.0, 0.8333, 0.1197], ["N", 1.0, 0.3333, 0.1197], ["Ga", 0.1667, 0.6667, 0.1599], ["Ga", 0.3333, 1.0, 0.1599], ["Ga", 0.1667, 0.1667, 0.1599], ["Ga", 0.3333, 0.5, 0.1599], ["Ga", 0.5, 0.8333, 0.1599], ["Ga", 0.5, 0.3333, 0.1599], ["Ga", 0.6667, 0.6667, 0.1599], ["Ga", 0.8333, 1.0, 0.1599], ["Ga", 0.6667, 0.1667, 0.1599], ["Ga", 0.8333, 0.5, 0.1599], ["Ga", 0.0, 0.8333, 0.1599], ["Ga", 1.0, 0.3333, 0.1599], ["N", 0.0, 0.5, 0.173], ["N", 0.1667, 0.8333, 0.173], ["N", 0.0, 0.0, 0.173], ["N", 0.1667, 0.3333, 0.173], ["N", 0.3333, 0.6667, 0.173], ["N", 0.3333, 0.1667, 0.173], ["N", 0.5, 0.5, 0.173], ["N", 0.6667, 0.8333, 0.173], ["N", 0.5, 0.0, 0.173], ["N", 0.6667, 0.3333, 0.173], ["N", 0.8333, 0.6667, 0.173], ["N", 0.8333, 0.1667, 0.173], ["Ga", 0.0, 0.5, 0.2131], ["Ga", 0.1667, 0.8333, 0.2131], ["Ga", 0.0, 0.0, 0.2131], ["Ga", 0.1667, 0.3333, 0.2131], ["Ga", 0.3333, 0.6667, 0.2131], ["Ga", 0.3333, 0.1667, 0.2131], ["Ga", 0.5, 0.5, 0.2131], ["Ga", 0.6667, 0.8333, 0.2131], ["Ga", 0.5, 0.0, 0.2131], ["Ga", 0.6667, 0.3333, 0.2131], ["Ga", 0.8333, 0.6667, 0.2131], ["Ga", 0.8333, 0.1667, 0.2131], ["N", 0.1667, 0.6667, 0.2263], ["N", 0.3333, 1.0, 0.2263], ["N", 0.1667, 0.1667, 0.2263], ["N", 0.3333, 0.5, 0.2263], ["N", 0.5, 0.8333, 0.2263], ["N", 0.5, 0.3333, 0.2263], ["N", 0.6667, 0.6667, 0.2263], ["N", 0.8333, 1.0, 0.2263], ["N", 0.6667, 0.1667, 0.2263], ["N", 0.8333, 0.5, 0.2263], ["N", 0.0, 0.8333, 0.2263], ["N", 1.0, 0.3333, 0.2263], ["H", 0.3333, 1.0, 0.2472], ["H", 0.1667, 0.1667, 0.2472], ["H", 0.3333, 0.5, 0.2472], ["H", 0.5, 0.8333, 0.2472], ["H", 0.6667, 0.6667, 0.2472], ["H", 0.6667, 0.1667, 0.2472], ["H", 0.8333, 0.5, 0.2472], ["H", 0.0, 0.8333, 0.2472], ["H", 1.0, 0.3333, 0.2472], ["O", 0.9688, 0.5631, 0.7191], ["Nb", 0.4748, 0.3642, 0.638], ["O", 0.1596, 0.6398, 0.8101], ["O", 0.2416, 0.1478, 0.8165], ["O", 0.8254, 0.1908, 0.9621], ["O", 0.8465, 0.9813, 0.8777], ["Ga", 0.1723, 0.378, 0.6525], ["O", 0.943, 0.1354, 0.9226], ["O", 0.3649, 0.5969, 0.8144], ["O", 0.0103, 0.9711, 0.9648], ["Ga", 0.4649, 0.664, 0.886], ["Ga", 0.7544, 0.6304, 0.887], ["O", 0.7282, 0.6949, 0.9207], ["O", 0.3073, 0.5691, 0.8657], ["O", 0.7088, 0.7807, 0.7669], ["Ga", 0.8272, 0.5048, 0.6266], ["Ga", 0.6709, 0.9939, 0.6349], ["O", 0.3117, 0.031, 0.6702], ["Ga", 0.0211, 0.5559, 0.8938], ["O", 0.6675, 0.5591, 0.6486], ["Nb", 0.7632, 0.7343, 0.7367], ["O", 0.8385, 0.4348, 0.6609], ["O", 0.1937, 0.1662, 0.9192], ["O", 0.5085, 0.6567, 0.6635], ["O", 0.6954, 0.9075, 0.6659], ["O", 0.9918, 0.5086, 0.6119], ["O", 0.4814, 0.515, 0.6107], ["O", 0.1075, 0.3297, 0.8245], ["O", 0.8955, 0.8356, 0.6577], ["O", 0.3769, 0.6968, 0.7118], ["Ga", 0.0093, 0.0522, 0.8989], ["O", 0.883, 0.5828, 0.9096], ["O", 0.0193, 0.993, 0.6135], ["O", 0.6626, 0.7631, 0.7081], ["O", 0.3442, 0.9991, 0.7912], ["O", 0.6468, 0.8257, 0.8233], ["O", 0.4697, 0.4855, 0.9634], ["Nb", 0.8032, 0.8629, 0.8488], ["O", 0.4018, 0.2606, 0.7659], ["Ga", 0.3923, 0.8114, 0.7422], ["Ga", 0.8567, 0.5153, 0.9455], ["O", 0.5337, 0.2927, 0.6654], ["O", 0.5638, 0.5425, 0.7959], ["O", 0.076, 0.8589, 0.7798], ["Ga", 0.5734, 0.6468, 0.9422], ["O", 0.1915, 0.8587, 0.9626], ["Nb", 0.1856, 0.517, 0.8364], ["O", 0.792, 0.6257, 0.6978], ["O", 0.0458, 0.701, 0.6554], ["O", 0.2127, 0.7578, 0.7579], ["Ga", 0.5639, 0.4191, 0.7729], ["Ga", 0.4308, 0.0038, 0.6494], ["O", 0.1303, 0.072, 0.8696], ["Ga", 0.9962, 0.1339, 0.63], ["Nb", 0.3352, 0.8123, 0.9314], ["Nb", 0.5341, 0.6984, 0.7971], ["O", 0.9405, 0.3807, 0.9106], ["O", 0.6277, 0.6954, 0.8707], ["Ga", 0.8672, 0.8178, 0.945], ["O", 0.4303, 0.1509, 0.8631], ["Ga", 0.4731, 0.6632, 0.6273], ["O", 0.6621, 0.4419, 0.8761], ["O", 0.3142, 0.9777, 0.9183], ["Ga", 0.0732, 0.1618, 0.8109], ["Nb", 0.2467, 0.0908, 0.7709], ["O", 0.4551, 0.3195, 0.9163], ["Ga", 0.2476, 0.6899, 0.6865], ["Nb", 0.0021, 0.308, 0.9368], ["Nb", 0.1976, 0.8165, 0.7984], ["Nb", 0.1901, 0.0055, 0.9404], ["Ga", 0.1506, 0.6501, 0.6299], ["O", 0.6919, 0.8059, 0.9624], ["O", 0.2256, 0.0017, 0.736], ["O", 0.3109, 0.6539, 0.6126], ["O", 0.1807, 0.3878, 0.9157], ["O", 0.9372, 0.9959, 0.8242], ["O", 0.1633, 0.3298, 0.9638], ["O", 0.1335, 0.311, 0.6142], ["O", 0.8713, 0.6772, 0.611], ["O", 0.5108, 0.012, 0.9604], ["O", 0.436, 0.5491, 0.9166], ["Ga", 0.322, 0.9851, 0.705], ["O", 0.8789, 0.6468, 0.7552], ["O", 0.9576, 0.862, 0.728], ["O", 0.5062, 0.99, 0.6158], ["O", 0.4624, 0.8069, 0.9075], ["O", 0.372, 0.2125, 0.6139], ["O", 0.7045, 0.3706, 0.7679], ["O", 0.3389, 0.3812, 0.6565], ["O", 0.6261, 0.518, 0.7387], ["O", 0.8297, 0.1182, 0.6147], ["O", 0.8732, 0.7476, 0.8592], ["O", 0.4611, 0.9691, 0.7214], ["Nb", 0.06, 0.771, 0.7385], ["O", 0.7109, 0.3131, 0.7104], ["Ga", 0.5295, 0.8084, 0.6863], ["O", 0.623, 0.101, 0.6603], ["Nb", 0.7189, 0.716, 0.6699], ["O", 0.1069, 0.1359, 0.7745], ["O", 0.3486, 0.7083, 0.9613], ["O", 0.8593, 0.6635, 0.9646], ["O", 0.9915, 0.4803, 0.9613], ["O", 0.6413, 0.2008, 0.9111], ["Ga", 0.0141, 0.8294, 0.6311], ["Ga", 0.6588, 0.1739, 0.9475], ["Ga", 0.6842, 0.2738, 0.6736], ["O", 0.6299, 0.8227, 0.6132], ["O", 0.1702, 0.7871, 0.7048], ["O", 0.1703, 0.8249, 0.6135], ["O", 0.471, 0.7843, 0.772], ["O", 0.0496, 0.5253, 0.8588], ["O", 0.3076, 0.1693, 0.963], ["O", 0.0134, 0.9032, 0.9175], ["Ga", 0.9296, 0.5929, 0.6829], ["O", 0.3904, 0.8267, 0.6645], ["O", 0.1892, 0.872, 0.8367], ["Nb", 0.7667, 0.4573, 0.7346], ["O", 0.1779, 0.6828, 0.9138], ["Nb", 0.25, 0.0553, 0.8476], ["Nb", 0.3081, 0.3553, 0.9341], ["Nb", 0.548, 0.2735, 0.8919], ["O", 0.1705, 0.545, 0.6612], ["O", 0.6931, 0.3517, 0.9608], ["O", 0.0279, 0.2119, 0.6633], ["O", 0.6612, 0.3717, 0.6121]]}, "definitions": "The barrier for holes is the channel's valence edge less the insulator's, and that for electrons is the insulator's conduction edge less the channel's. By our own rule, the glass's valence edge passes over one filled level for every 20 anions, which in oxides usually puts it 0.2 to 0.7 eV under the highest, and with nitrogen can put it further. Its conduction edge passes over up to as many empty levels that are spread over fewer than ten atoms.", "run_times": ["r²SCAN and HSE06 on the channel's crystal (4 atoms): 11 s on 16 vCPUs (Intel Xeon).", "melt, quench and vibrations of the glass with PET-MAD, 6 runs (110 atoms): 2,118 to 2,703 s each on 4 vCPUs (AMD EPYC).", "r²SCAN relaxation of the glass in the DFT code, 6 runs (110 atoms): 186 to 774 s each on 16 vCPUs (AMD EPYC, Intel Xeon).", "levels of the glass in the DFT code, once with HSE06 and twice with dielectric-dependent PBE0, 6 runs (110 atoms): 382 to 676 s each on 16 vCPUs (AMD EPYC, Intel Xeon).", "melt and quench of the insulator on the channel with PET-MAD, 10 runs (293 atoms): 808 to 1,729 s each on 16 vCPUs (AMD EPYC, Intel Xeon).", "r²SCAN relaxation of the stack in the DFT code, 10 runs (383 atoms): 372 to 898 s each on 16 vCPUs (AMD EPYC, Intel Xeon)."]}